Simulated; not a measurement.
{"formula": "TeO2", "space_group": "P4_12_12", "property": "a calculation that gave no result", "of": {"calculation": "a search for hops in a learned potential", "settings": {"ion": "O", "by": "vacancy"}}, "method": {"name": "a search for hops in a learned potential, for the crystal as relaxed in r²SCAN", "program": "UPET 0.3.1, and the DFT code"}, "notes": ["The remaining notes are on the crystal's structure and ground state.", "The gap in r²SCAN is typically 20 to 30% too narrow, by our tests."], "structure": {"cell": {"a": 4.845, "c": 7.704}, "sites": [["Te", "4a", 0.0299, 0.0299, 0], ["O", "8b", 0.1388, 0.262, 0.184]], "relaxed_in": "r²SCAN", "starting_structure": "a measured one from the Crystallography Open Database"}, "ground_state": {"method": "r²SCAN", "program": "dft", "energy_above_hull_meV_per_atom": 0, "magnetic_order": "none"}, "notes_on_the_results": {"notes": ["No barrier is given for O by vacancies, since the search in the learned potential failed to reach the saddle of a hop that may decide the barrier, and a second search, in PET-OMat, gave no sound path either. So DFT had no sound path to calculate. The search ran in the learned potential PET-MAD, in a supercell of 48 atoms that repeats every 9.7 Å, with the crystal's lattice held. The vacancy and its saddles were then relaxed again in a cell of 288 atoms (17.1 Å), whose energies are given. The potential has no notion of charge. Energies are counted from the vacancy's lowest form. The lowest hops are one of 2.96 Å, with its saddle at 0.91 eV; one of 3.64 Å, at 2.35 eV; one of 3.61 Å, at 2.76 eV in the smaller cell; one of 3.81 Å, at 3.04 eV. A saddle that is given only for the smaller cell couldn't be followed into the larger. Of 7 candidate hops, 4 were followed to a saddle. As the potential relaxes them, without DFT, the hops that it followed to a saddle cross the crystal in the (110) plane at 2.35 eV, which is at best an upper limit. That figure doesn't count as a value. Halfway along, and roughly relaxed by the potential in the smaller cell, one hop whose saddle wasn't reached lies at 0.81 eV. The search broke down there, so that is no result. Its band had its highest image at 14.78 eV when given up, which is no result either. The search was then repeated with PET-OMat as the potential. As the potential relaxes them, without DFT, the hops that it followed to a saddle cross the crystal along c at 0.62 eV, which fails a check and may be far off. That figure doesn't count as a value. Halfway along, and roughly relaxed by the potential in the smaller cell, one hop whose saddle wasn't reached lies at 1.12 eV. The search broke down there, so that is no result. Its band had its highest image at 1.42 eV when given up, which is no result either. Every barrier, place, length and energy here, but the perfect crystal's, comes from structures that the learned potential relaxed and DFT didn't. Fixed settings of the search for hops, unless a run says otherwise: BFGS relaxes the defect's forms to 0.015 eV/Å or for 150 steps, whichever comes first. A band starts with 5 to 9 images between its ends, and has springs of 1 eV/Å² and the improved tangent. FIRE moves it to 0.3 eV/Å or for 25 steps, and then, with its top image climbing and looser limits for the others, to 0.04 eV/Å or for 80 steps. A band that passes a resting place is split there. A top image that hasn't settled is then moved on its own, by BFGS. A hop is given up if its ends relax to other places, if over 0.12 eV/Å is left on its top image, or if an atom jumps over 2.2 Å between images. In a larger cell BFGS relaxes each form and saddle to 0.01 eV/Å or for 110 steps, with a saddle kept from moving along its band. Any band still running 120 minutes into the search is stopped, and so is any relaxation at 180 minutes. Within one search, any second potential only recalculates the energies, with no atom moved, and its figures aren't given here."]}, "run_times": {"this_calculation": ["The learned potential PET-MAD, relaxations and nudged elastic bands for a vacancy's hops (47 atoms, at least 4 paths, minima and saddles relaxed again with 287 atoms): 15 min on 16 vCPUs (Intel Xeon).", "The learned potential PET-OMat, relaxations and nudged elastic bands for a vacancy's hops (47 atoms, at least 6 paths, minima and saddles relaxed again with 287 atoms): 22 min on 16 vCPUs (Intel Xeon).", "Together these used 9.9 vCPU-hours."]}}